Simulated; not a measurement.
{"material": "amorphous SiO₂/largely crystalline HfO₂ with an oxide layer of 75% Sc and 25% In", "family": "dipole layers between amorphous silica and largely crystalline hafnia", "design": {"dopant": "Sc", "codopant": "In", "share": 25}, "added_cations_1e14_per_cm2": {"In": 1.81, "Sc": 5.44}, "method": "Learned potentials made this structure. NEP89 quenched the two films, and PET-MAD relaxed them, and then, with every mass set to 25 u, melted the middle of the stack at 5000 K, held it at 3200 K for 4.5 ps, cooled it to 1400 K in 9 ps and then to 100 K, and relaxed it. r²SCAN at 500 eV (PAW, Γ point, dipole correction) then relaxed it for up to 12 steps, towards 0.12 eV/Å. Atoms tagged 0 stayed where the potentials put them, and those tagged 2 moved as one body. The undoped stacks' and crystalline oxides' values were calculated beforehand in the DFT code, with the same PAW files. A threshold shift is the vacuum step of a blank, which is the same stack with a layer of HfO₂, less this stack's.", "check_against_measurements": "This method missed its check: for six elements, differences between mean shifts were 0.32 V off, where 0.25 was allowed and predicting no change gives 0.44. That supports a large change's direction, and not its size. The other quantities are unchecked. No measured shift was compared for In. Measured with Sc alone, in other stacks: −0.05 V for a whole film of its oxide, with fixed charge taken out (Adachi et al., ECS Transactions 11(4), 157, 2007).", "limits": "There is no silicon channel, gate metal or fixed charge, and the layer was put at the interface by hand. The potentials have no explicit long-range electrostatics. PET-MAD's energies favour large dipoles more than r²SCAN's do, so it probably exaggerates differences between layers. The slab's free faces can set its gap. The melt's height is fixed by an assumed volume for each oxide, which the added thickness mostly repeats.", "note": "This is one small glass. Its step scatters from glass to glass by 0.6 to 1.2 V, depending on the layer, so only the mean of many is a prediction. A state's shares are as the DFT code divides it among the atoms, and another division would give other shares.", "zero_of_the_shifts": "The blank only adds HfO₂ to HfO₂, which should shift nothing, yet its vacuum step lies 0.26 ± 0.05 V from that of the stack with no layer, for an unknown cause. So the zero of these shifts is unsure by about that much, and those from the blank were mostly more negative than the measured ones. This layer's mean shift is negative from the blank and positive from the stack with no layer, so the calculation doesn't show which way it moves a threshold.", "threshold_shift_of_all_cells_V": {"mean": -0.006, "standard_error": 0.071, "cells": 124, "mean_from_the_stack_with_no_layer": 0.261}, "r2SCAN": {"vacuum_step_hafnia_less_silica_eV": -1.294, "slab_gap_eV": 3.595, "highest_filled_state_shares": {"Si": 0.0, "O": 0.95, "Hf": 0.05, "Sc": 0.0, "In": 0.0}, "lowest_empty_state_shares": {"Si": 0.04, "O": 0.54, "Hf": 0.11, "Sc": 0.06, "In": 0.26}, "threshold_shift_V": -0.102, "largest_force_left_eV_per_angstrom": 0.109, "dopants": {"In": {"effective_coordination_number": 5.01, "oxygen_bond_angstrom": 2.152, "share_of_its_oxygens_on_Si": 0.45, "share_of_its_oxygens_on_Hf": 0.64}, "Sc": {"effective_coordination_number": 4.51, "oxygen_bond_angstrom": 2.04, "share_of_its_oxygens_on_Si": 0.58, "share_of_its_oxygens_on_Hf": 0.5}}, "Si_O_Si_bridges": 38, "oxygens_on_one_Si": 20, "O_O_bonds": 0}, "structure_from_the_learned_potentials": {"cell_angstrom": [10.5, 10.5, 29.0], "elements": "Si O O Si O O O O O O O O O O Si O O O O Si O Si O Si O O O Si O O Si O Si Si O O O O O Si O O Si Si Si Si Si O O O O O O Si Si O O O Si Si Si Si O O O O O O Si Si O O O O Hf O O Hf Hf O O Hf O O O O O Hf Hf O O Hf Hf O O Hf O O O O O Hf O O O Hf Hf Hf O O Hf O O O Hf O O O O O O O O Hf O Hf Hf Hf Hf O O O O O O O O Hf Hf Hf Hf O O O Sc O O O Sc Sc O O Sc O O O In O In O O Sc Sc O", "tags": "10011111001101001000000010101101100110010001010000011001001111001111100122122122222111111222112121112121222112121222112211221121211122121222111111111111111111111111", "positions_angstrom": [[5.136, 4.873, 9.976], [6.033, 1.217, 6.467], [3.886, 8.082, 8.783], [6.484, 6.196, 15.457], [1.305, 3.678, 11.357], [10.157, 8.067, 11.908], [10.082, 0.536, 9.964], [5.752, 3.438, 10.331], [4.447, 2.524, 8.193], [1.002, 2.716, 5.43], [5.604, 5.547, 16.726], [2.677, 5.788, 15.287], [8.086, 0.843, 8.152], [1.492, 8.058, 9.911], [3.244, 1.565, 8.723], [6.092, 9.52, 7.999], [1.582, 6.321, 11.806], [9.304, 9.105, 8.201], [6.905, 5.936, 6.195], [1.547, 9.244, 6.034], [5.449, 5.414, 8.446], [9.769, 4.477, 8.662], [0.288, 3.91, 7.562], [2.596, 6.413, 6.157], [9.59, 10.351, 13.58], [10.462, 9.365, 5.754], [7.93, 9.55, 10.255], [6.982, 0.121, 7.169], [2.11, 8.929, 12.311], [3.509, 4.622, 10.251], [2.14, 1.703, 6.045], [6.934, 4.156, 12.689], [2.363, 9.277, 13.861], [4.805, 9.402, 8.97], [7.857, 9.764, 6.101], [9.15, 3.288, 9.525], [8.073, 5.509, 15.615], [8.753, 5.523, 7.972], [1.642, 5.239, 5.559], [2.905, 3.372, 11.092], [5.622, 3.816, 6.294], [9.032, 7.354, 6.138], [8.516, 5.862, 6.408], [9.098, 5.407, 17.027], [4.952, 2.414, 6.643], [0.513, 3.075, 15.994], [9.152, 8.893, 6.566], [4.192, 6.049, 6.137], [2.104, 0.169, 5.493], [2.278, 7.878, 5.452], [9.487, 4.816, 5.547], [2.806, 1.989, 10.213], [3.824, 0.853, 18.613], [5.515, 5.344, 6.81], [2.284, 7.912, 8.534], [5.298, 9.565, 10.522], [2.138, 6.531, 7.712], [2.01, 1.713, 7.681], [8.905, 10.315, 9.176], [1.174, 7.887, 11.481], [0.545, 5.199, 11.302], [6.457, 5.732, 12.604], [3.814, 0.082, 8.561], [1.738, 9.137, 7.637], [0.132, 5.382, 9.755], [0.174, 1.545, 16.495], [5.618, 5.907, 11.202], [6.904, 1.069, 11.495], [6.712, 9.997, 11.179], [0.465, 4.179, 5.972], [3.65, 2.209, 5.695], [2.091, 0.362, 14.243], [7.342, 10.086, 23.504], [2.095, 3.075, 23.521], [6.254, 8.298, 19.435], [2.095, 10.079, 23.509], [4.538, 6.572, 23.57], [2.594, 7.292, 19.313], [5.967, 3.075, 22.03], [9.782, 3.079, 23.567], [7.342, 3.082, 23.497], [0.722, 10.08, 22.037], [9.784, 6.582, 23.561], [7.265, 10.463, 15.175], [1.284, 8.594, 14.887], [8.099, 8.232, 18.621], [6.697, 2.892, 17.652], [3.986, 9.666, 17.64], [6.174, 4.639, 18.659], [2.094, 6.582, 23.52], [4.538, 3.07, 23.565], [0.724, 3.081, 22.046], [3.361, 2.399, 19.614], [1.481, 2.399, 19.168], [10.107, 4.83, 21.752], [5.576, 9.613, 14.371], [2.131, 8.327, 21.558], [0.464, 10.004, 19.816], [6.215, 10.24, 19.961], [4.144, 8.548, 19.333], [7.379, 8.329, 21.552], [8.842, 3.922, 13.608], [10.105, 8.331, 21.746], [0.725, 6.935, 19.835], [2.134, 4.832, 21.564], [8.637, 8.33, 23.134], [3.386, 1.322, 23.143], [7.125, 1.476, 19.284], [10.066, 6.734, 17.193], [7.38, 4.837, 21.548], [0.085, 1.031, 18.558], [4.538, 10.072, 23.568], [5.808, 8.76, 17.526], [9.784, 10.08, 23.56], [8.634, 1.33, 23.131], [7.378, 1.33, 21.546], [9.023, 1.856, 19.247], [2.152, 3.139, 16.043], [10.106, 1.333, 21.747], [4.851, 1.323, 21.746], [9.839, 9.813, 17.41], [5.84, 6.358, 19.811], [4.856, 4.826, 21.755], [3.386, 8.322, 23.143], [7.225, 0.476, 17.534], [3.601, 4.591, 16.499], [8.634, 4.83, 23.135], [7.841, 9.138, 16.738], [5.968, 10.076, 22.035], [0.026, 3.368, 14.51], [9.064, 2.359, 12.429], [2.75, 5.971, 17.918], [2.13, 1.335, 21.558], [4.854, 8.324, 21.752], [4.741, 3.038, 15.583], [7.344, 6.581, 23.514], [8.041, 5.245, 18.223], [0.725, 6.58, 22.043], [5.973, 6.576, 22.04], [3.39, 4.823, 23.148], [6.355, 1.758, 16.039], [2.178, 8.576, 17.697], [4.085, 3.855, 18.443], [6.603, 7.831, 15.383], [5.768, 2.612, 12.058], [9.137, 8.541, 15.285], [7.699, 6.696, 12.809], [10.156, 4.163, 16.896], [10.14, 2.261, 10.787], [10.475, 10.136, 15.324], [4.717, 0.191, 16.004], [6.919, 9.381, 12.711], [8.809, 8.298, 13.262], [3.69, 2.99, 12.472], [5.31, 1.013, 13.629], [7.697, 2.486, 14.727], [3.444, 1.906, 14.429], [5.681, 5.796, 14.09], [1.453, 7.014, 16.281], [5.89, 3.002, 19.968], [9.819, 5.008, 12.296], [8.011, 0.907, 13.385], [10.072, 8.352, 18.96], [3.834, 8.748, 14.224]]}, "structure_after_r2SCAN": {"cell_angstrom": [10.5, 10.5, 29.0], "elements": "Si O O Si O O O O O O O O O O Si O O O O Si O Si O Si O O O Si O O Si O Si Si O O O O O Si O O Si Si Si Si Si O O O O O O Si Si O O O Si Si Si Si O O O O O O Si Si O O O O Hf O O Hf Hf O O Hf O O O O O Hf Hf O O Hf Hf O O Hf O O O O O Hf O O O Hf Hf Hf O O Hf O O O Hf O O O O O O O O Hf O Hf Hf Hf Hf O O O O O O O O Hf Hf Hf Hf O O O Sc O O O Sc Sc O O Sc O O O In O In O O Sc Sc O", "tags": "10011111001101001000000010101101100110010001010000011001001111001111100122122122222111111222112121112121222112121222112211221121211122121222111111111111111111111111", "positions_angstrom": [[5.065, 4.882, 9.941], [6.033, 1.217, 6.467], [3.886, 8.082, 8.783], [6.476, 6.211, 15.298], [1.274, 3.696, 11.316], [10.394, 8.142, 11.978], [10.123, 0.513, 9.925], [5.636, 3.438, 10.348], [4.447, 2.524, 8.193], [1.002, 2.716, 5.43], [5.578, 5.573, 16.549], [2.59, 5.755, 15.087], [8.086, 0.843, 8.152], [1.608, 8.11, 9.97], [3.244, 1.565, 8.723], [6.092, 9.52, 7.999], [1.691, 6.27, 11.761], [9.304, 9.105, 8.201], [6.905, 5.936, 6.195], [1.547, 9.244, 6.034], [5.449, 5.414, 8.446], [9.769, 4.477, 8.662], [0.288, 3.91, 7.562], [2.596, 6.413, 6.157], [9.627, 10.404, 13.43], [10.462, 9.365, 5.754], [7.954, 9.586, 10.275], [6.982, 0.121, 7.169], [2.472, 8.732, 12.459], [3.438, 4.641, 10.163], [2.14, 1.703, 6.045], [6.915, 4.224, 12.543], [2.377, 9.172, 14.011], [4.805, 9.402, 8.97], [7.857, 9.764, 6.101], [9.168, 3.281, 9.514], [8.039, 5.465, 15.434], [8.753, 5.523, 7.972], [1.642, 5.239, 5.559], [2.874, 3.404, 11.049], [5.622, 3.816, 6.294], [9.032, 7.354, 6.138], [8.516, 5.862, 6.408], [9.033, 5.396, 16.867], [4.952, 2.414, 6.643], [0.485, 3.1, 15.836], [9.152, 8.893, 6.566], [4.192, 6.049, 6.137], [2.104, 0.169, 5.493], [2.278, 7.878, 5.452], [9.487, 4.816, 5.547], [2.772, 1.998, 10.203], [3.5, 0.782, 18.238], [5.515, 5.344, 6.81], [2.284, 7.912, 8.534], [5.292, 9.562, 10.511], [2.138, 6.531, 7.712], [2.01, 1.713, 7.681], [8.917, 10.322, 9.164], [1.391, 7.865, 11.546], [0.567, 5.235, 11.259], [6.434, 5.79, 12.464], [3.814, 0.082, 8.561], [1.738, 9.137, 7.637], [0.139, 5.414, 9.721], [0.144, 1.574, 16.327], [5.541, 5.96, 11.11], [6.866, 1.11, 11.451], [6.693, 10.031, 11.146], [0.465, 4.179, 5.972], [3.65, 2.209, 5.695], [2.018, 0.259, 14.293], [7.279, 10.127, 23.228], [2.031, 3.116, 23.246], [6.12, 8.388, 19.128], [2.031, 10.121, 23.234], [4.474, 6.613, 23.295], [2.531, 7.339, 19.074], [5.903, 3.116, 21.754], [9.718, 3.12, 23.292], [7.278, 3.124, 23.222], [0.658, 10.122, 21.762], [9.72, 6.624, 23.286], [7.129, 10.532, 14.962], [1.133, 8.47, 14.757], [7.996, 8.27, 18.374], [6.706, 2.975, 17.464], [3.828, 9.628, 17.183], [6.096, 4.688, 18.488], [2.031, 6.624, 23.244], [4.474, 3.111, 23.29], [0.66, 3.123, 21.771], [3.282, 2.323, 19.324], [1.382, 2.49, 18.995], [10.043, 4.871, 21.476], [5.494, 9.672, 14.241], [2.067, 8.369, 21.282], [0.389, 10.034, 19.59], [6.128, 10.309, 19.689], [4.047, 8.636, 18.956], [7.315, 8.371, 21.277], [8.802, 3.998, 13.455], [10.042, 8.372, 21.47], [0.658, 6.955, 19.582], [2.07, 4.874, 21.289], [8.573, 8.372, 22.859], [3.323, 1.364, 22.867], [7.108, 1.534, 19.059], [9.95, 6.747, 17.0], [7.317, 4.879, 21.273], [0.041, 1.085, 18.372], [4.474, 10.114, 23.292], [5.727, 8.925, 17.21], [9.72, 10.122, 23.285], [8.57, 1.371, 22.856], [7.314, 1.372, 21.27], [8.995, 1.945, 19.038], [2.13, 3.132, 15.861], [10.042, 1.375, 21.472], [4.787, 1.365, 21.47], [9.772, 9.859, 17.219], [5.721, 6.442, 19.549], [4.792, 4.868, 21.479], [3.323, 8.363, 22.868], [7.258, 0.557, 17.318], [3.606, 4.607, 16.264], [8.57, 4.871, 22.859], [7.797, 9.198, 16.536], [5.904, 10.117, 21.76], [-0.036, 3.4, 14.371], [9.073, 2.437, 12.291], [2.775, 5.982, 17.718], [2.067, 1.376, 21.282], [4.79, 8.365, 21.477], [4.765, 3.125, 15.284], [7.28, 6.623, 23.238], [7.971, 5.263, 18.056], [0.661, 6.622, 21.767], [5.909, 6.618, 21.764], [3.326, 4.865, 22.872], [6.337, 1.857, 15.89], [1.979, 8.545, 17.488], [4.03, 3.792, 18.165], [6.633, 7.819, 15.247], [5.698, 2.633, 12.069], [9.071, 8.616, 15.086], [7.689, 6.745, 12.63], [10.136, 4.181, 16.759], [10.219, 2.244, 10.719], [10.469, 10.139, 15.192], [4.704, 0.469, 15.82], [6.895, 9.389, 12.648], [8.838, 8.332, 13.099], [3.639, 3.067, 12.439], [4.956, 0.81, 13.277], [7.592, 2.519, 14.471], [3.368, 1.868, 14.353], [5.647, 5.864, 13.933], [1.348, 6.909, 16.146], [5.8, 3.01, 19.714], [9.84, 5.148, 12.262], [8.068, 0.946, 13.226], [10.003, 8.378, 18.731], [3.724, 8.806, 14.874]]}, "run_times": ["melt and quench of 2 cells with the learned potential PET-MAD, 64 runs (164 atoms): 2,433 to 5,319 s each on 4 vCPUs (AMD EPYC, Intel Xeon).", "r²SCAN relaxation, 126 runs (164 atoms): 102 to 1,076 s each on 16 vCPUs (AMD EPYC, Intel Xeon).", "HSE06 single point, 4 runs (164 atoms): 652 to 1,494 s each on 16 vCPUs (AMD EPYC, Intel Xeon)."]}